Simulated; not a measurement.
{"formula": "La3Ga5SnO14", "space_group": "P321", "property": "point defect", "of": {"defect": "Sb on Sn's site"}, "method": {"name": "r²SCAN supercell at one k-point, searched from several starting structures in PBEsol, relaxed in VASP, given its energies by single points in our DFT code, corrected for its size, and set against HSE06's band edges", "program": "VASP 6.6.1 for the supercells' structures, with our DFT code for their energies, our DFT code for the band edges and the permittivity, and pydefect 0.10.1 for the correction", "known_error": "Twenty donors' levels were 0.15 eV from measured ones on average, but the seven deeper than 0.1 eV were 0.4 off and the worst 1.4; formation energies were 0.5 eV off for Schottky and Frenkel pairs, nearly all in halides, and a like calculation of neutral oxygen vacancies was 0.8 eV off. All those tests but the oxygen vacancies' had VASP's energies for the supercells, and not our DFT code's. The cells weren't relaxed again in our DFT code, which would usually change the energies only slightly."}, "notes": ["The remaining notes are on the crystal's structure and ground state.", "The gap in r²SCAN is typically 20 to 30% too narrow, by our tests."], "caution": "Some of these results are doubtful; see the notes after them.", "structure": {"cell": {"a": 8.281, "c": 5.167}, "sites": [["La", "3e", 0.4279, 0, 0], ["Ga", "2d", "1/3", "2/3", 0.4697], ["Ga", "3f", 0.7558, 0, 0.5], ["Sn", "1a", 0, 0, 0], ["O", "2d", "1/3", "2/3", 0.8191], ["O", "6g", 0.0828, 0.2266, 0.7585], ["O", "6g", 0.147, 0.6886, 0.3049]], "relaxed_in": "r²SCAN", "starting_structure": "a measured one from the Crystallography Open Database"}, "values": {"host_band_gap_eV": 5.18, "stable_charges": null, "transition_levels": [{"charges": "+1/0", "above_valence_band_eV": null, "below_conduction_band_eV": null}, {"charges": "0/-1", "above_valence_band_eV": null, "below_conduction_band_eV": null}], "formation_energy_with_fermi_level_at_valence_band_top_eV": {"+1": -3.55, "0": null, "-1": 5.08}, "formation_energy_with_fermi_level_in_mid_gap_eV": -0.97, "growth_for_these_energies": {"favours_the_defect": "most", "chemical_potentials_from_elements_at_0_K_eV": {"Sb": -0.41, "Sn": -1.56}, "in_equilibrium_with": ["solid Ga₂O₃ from the Materials Project", "solid La₃Ga₅O₁₂ from the Materials Project", "solid La₃SbO₇ from the Materials Project", "solid La₃Sb₅O₁₂ from the Materials Project"]}, "unpaired_electrons": {"+1": 0, "0": 1, "-1": 0}}, "ground_state": {"method": "r²SCAN", "program": "our DFT code", "energy_above_hull_meV_per_atom": 0, "magnetic_order": "none"}, "notes_on_the_results": {"notes": ["By its imaginary polar vibration the perfect crystal would distort at 0 K, and these numbers are for the undistorted form.", "Charges from +1 to −1 were calculated, in a supercell of 69 atoms whose images lie 9.8 Å apart. There, at one mean-value k-point, away from Γ, VASP relaxed ten defect structures with PBEsol, and then, with r²SCAN, the best at each charge that the defect held. A relaxation stops, often at its first step in the second functional, once it is predicted to gain under 4 meV more in the first or 8 meV in the second, and that gain is counted. One that runs out of steps may have up to 50 meV left. The size correction (after Kumagai and Oba) uses a static permittivity taken as 19 to 112 by axis. In our DFT code's perturbation theory with r²SCAN a polar vibration is imaginary, at 20i cm⁻¹, so the crystal has no static permittivity of its own, and that vibration is taken as real and very soft.", "Aligned by the mean electrostatic potential, HSE06's valence-band top lies 0.77 eV below r²SCAN's, and its conduction-band bottom 0.30 eV above r²SCAN's, whose gap is 4.11 eV with the supercell's settings. These values leave out spin–orbit coupling, which hardly changes the ground state's gap. Unless it is said below, a deep level stays put while those edges move, so its depth changes by that edge's shift.", "The formation energies and levels are from single points in our DFT code with r²SCAN, at the same k-point, on the structures that VASP relaxed: the perfect cell's and the defect's at charges of +1, 0 and −1, and also as the trapped electron distorts it. The elements' energies are our DFT code's too, as the chemical potentials are. The structures, the spins, the orbitals that decide which states count and the relaxation that follows a capture are VASP's. So are r²SCAN's own gap and band edges above.", "At a charge of +1, it has 6 O at 1.99 Å, where Sn had 6 O at 2.06 Å. At a charge of −1, it has 6 O at 2.16 to 2.37 Å, where Sn had 6 O at 2.06 Å. At a charge of 0 the defect has the localised electron. 32% of its orbital is on one Sb, with 54% in all on six O nearby. The Sb's 6 bonds to O, of 1.99 Å, lengthen by 0.13 Å.", "The following capture's numbers are only for information, and aren't settled, since the energy of one of its two charges isn't. At a charge of 0 the defect can capture a hole from the valence-band top, which frees 4.30 eV. The atoms then move, by 2.2 amu^½ Å in mass-weighted distance, and give 1.52 eV to phonons, so the emission peaks at 2.77 eV. Of that relaxation, 0.42 eV is the correction for the cell's size, mostly for the ions' polarisation beyond it. The motion and its forces are only those within the cell. By the forces that set off that motion, the phonons' mean energy is 64 meV, and so the Huang–Rhys factor is 24. That makes the band 0.74 eV wide at half its height in the cold, and 0.80 eV at 300 K. The two states' parabolas cross 1.3 eV up, which is the classical barrier to capture without light. Any error in HSE06's gap passes into these energies.", "At a charge of 0 the electron is loosely trapped. In our tests such ones came out up to 1.1 eV deeper than in HSE06, so that charge's energy and levels aren't settled.", "These numbers aren't settled, and are only for information. The charges that came out stable are +1, 0 and −1. With the Fermi level at the valence-band top, the formation energy came out at 0.74 eV at a charge of 0. A localised carrier's energy is from an orbital of the distorted cell without it, and moves with its band edge from r²SCAN to HSE06. Counted from the valence-band top, the runs put the level (+1/0) at 4.30 eV and the level (0/−1) at 4.33 eV.", "O₂ is taken as no richer than at 1000 K and 1 bar, and all else is at 0 K. With the Fermi level less than 3.55 eV above the valence-band top, or less than 0.10 eV below the conduction-band bottom, its energy is below zero, so it would form until it had pushed the Fermi level back.", "Only the nearest neighbours are listed, so longer bonds may be left out. HSE06 often makes so wide a gap too narrow, by a few tenths of an eV or, in the widest, by over 2 eV, so levels may lie further from one edge or both than is given, and one just inside the true gap may be missed. The edges' error also passes into the formation energies of charged states, and of those with a shallow or localised carrier."]}, "run_times": {"this_property": ["Our DFT code, r²SCAN single point (23 atoms, 36 k-points): 14 s on 4 vCPUs (AMD EPYC).", "Our DFT code, HSE06 single point with band energies (23 atoms, 36 k-points, bands at 1 k-point): 1.8 min on 16 vCPUs (AMD EPYC).", "Our DFT code, r²SCAN single point with band energies (23 atoms, 72 k-points, bands at 4 k-points): 20 s on 4 vCPUs (AMD EPYC).", "Our DFT code, r²SCAN DFPT Γ-point phonons, permittivity and Born charges with their ground state (23 atoms, 36 k-points, further k-points of its own for the field's response): 80 s on 16 vCPUs (AMD EPYC).", "pydefect, finite-size charge corrections, 14 runs: 2 to 4 s each on 4 vCPUs, summing to 36 s.", "Our DFT code, r²SCAN single point, 5 runs (69 atoms, 1 k-point): from 16 s (charged cell) to 44 s on 4 vCPUs (Intel Xeon), summing to 2.2 min.", "Our DFT code, r²SCAN single point with band energies (23 atoms, 72 k-points, bands at 13 k-points): 24 s on 4 vCPUs (Intel Xeon).", "Its runs, timed or not, include those on the perfect crystal, and any on an element, but not those behind its hull of competing phases."]}}